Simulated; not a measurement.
{"formula": "CaIr2Zn3", "space_group": "Cmcm", "property": "orbital make-up of the electronic states", "method": {"name": "r²SCAN, with Löwdin's projections of the states", "program": "our DFT code", "known_error": "In our tests on 61 crystals, our DFT code and VASP agreed within 0.05 eV on a centre and 1 point on a share nine times in ten, but another choice of orbitals often changes a share by 10 to 60% of itself, and typically moves a centre by 0.1 eV, or by 0.3 for an early metal's d and 0.7 for a metal's p."}, "notes": ["Our DFT code projects the states on free atoms' orbitals, made orthogonal by Löwdin's method, and our own script averages over energy, so counts and shares are approximate.", "A shell's centre is the mean energy of the middle 80% of its filled states, over all its element's atoms, and its marks are the means around their 10% and 90% points. Its count includes its share of the bonds, so a formally empty shell has one too.", "In our tests against measurement (in arXiv:1505.05245 and arXiv:2007.11150), r²SCAN put the d states of Zn and Cd 1.6 to 3.2 eV too high.", "Energies are from the Fermi level, and states are counted down to −12 eV, or −17 for Zn 3d. A shell may have gaps between its marks, so its centre is a mean and needn't be a level. Weight in a distant band can pull a mark far out, and the centre too.", "Densities of states are of both spins, and are converged to about 5%, except beside narrow peaks and in dips. Those at the Fermi level are averaged over about 0.1 eV, so beside a steep edge they take in its tail.", "The rest of the states lies in shells that aren't named, such as most elements' outer s, or in no orbital, as between the atoms. Most metals' empty p shells aren't projected on, so their neighbours' counts and shares take in part of that weight.", "The empty d shell of Ca is projected on for the shares, and not for the counts.", "The d shell of Ca is wide enough to take in part of the neighbours' states, so its weight at the Fermi level can be too high.", "These states are calculated without spin–orbit coupling, which would split Ir 5d."], "structure": {"cell": {"a": 9.252, "b": 8.12, "c": 5.663}, "sites": [["Ca", "4c", 0, 0.1433, 0.25], ["Ir", "8e", 0.2748, 0, 0], ["Zn", "4c", 0, 0.524, 0.25], ["Zn", "8g", 0.1955, 0.7624, 0.25]], "relaxed_in": "r²SCAN", "starting_structure": "a calculated one from the Open Quantum Materials Database"}, "values": {"filled_shells": {"Ir 5d": {"electrons_per_atom": 8.6, "centre_eV": -2.35, "lower_mark_eV": -4.9, "upper_mark_eV": -0.7}, "Zn 3d": {"electrons_per_atom": 10.0, "centre_eV": -7.15, "lower_mark_eV": -7.6, "upper_mark_eV": -6.6}}, "states_at_the_fermi_level_per_eV_per_atom": 0.41, "mean_states_per_eV_per_atom_in_ranges_from_the_fermi_level": {"−1.5 to 0 eV": 0.66, "−0.3 to 0 eV": 0.55, "0 to 0.3 eV": 0.35, "0 to 1.5 eV": 0.36}, "shares_at_the_fermi_level_percent": {"Ir 5d": 53, "Ca 3d": 11, "Zn 3d": 2, "the rest": 34}, "states_at_the_fermi_level_per_eV_per_atom_of_its_element": {"Ca 3d": 0.27, "Ir 5d": 0.66, "Zn 3d": 0.019}}, "ground_state": {"method": "r²SCAN", "program": "our DFT code", "energy_above_hull_meV_per_atom": 44, "magnetic_order": "none"}, "notes_on_the_results": {"notes": ["Within 1.5 eV of the Fermi level the density of states, per eV and atom and averaged over about 0.1 eV, is highest (1.27) at the lower end of that range. Within 1.5 eV of the Fermi level it is lowest (0.29) at +0.30 eV.", "The remaining notes are on the crystal's structure and ground state.", "The crystal lies 44 meV per atom above another structure of this formula, one built by analogy with a form of CaNi₂Zn₃, in space group P6/mmm."]}, "run_times": {"this_property": ["Our DFT code, r²SCAN single point with density of states, 2 runs (12 atoms, 252 k-points, 1,452-point k-mesh for the density of states): 35 to 39 s each on 16 vCPUs (AMD EPYC).", "Of these, the runs added for the analysis of the shells (methods run: r²SCAN) used 9.3 vCPU-minutes.", "Of these, the runs added for the analysis of the Fermi level (methods run: r²SCAN) used 10 vCPU-minutes.", "A calculation may also rest on runs that weren't added for it."]}}